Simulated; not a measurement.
{"formula": "Be0.933V0.067Se", "space_group": "F-43m", "property": "random alloy", "of": {"alloy": "Be1-xVxSe", "x": 0.067}, "method": {"name": "r²SCAN on a special quasirandom cell of 60 atoms, at 0 K and without the entropy of mixing; the gap is HSE06's without spin–orbit coupling, from that cell's highest filled level to its lowest empty one", "program": "The DFT code, and icet 4.0 for the arrangement", "known_error": "In our tests on 44 magnetic insulators of 3d metals, HSE06 missed the measured gap, mostly an edge of absorption, by 0.7 eV on average, and was usually too wide."}, "notes": ["The gap is that of one small arrangement, whose outermost levels may lie on a few atoms, so it can differ in a larger cell.", "In our tests two codes' mixing energies differed by up to 1.3 meV per atom, which here would be 0.04 eV in the interaction parameter.", "The cell's spins were started in the ferromagnetic order that was found for VSe. No other start was tried, so a lower state may exist, and a real alloy's spins may be disordered. The mixing energy is taken from each end member's own lowest state, which for BeSe has no moments.", "Without a U, r²SCAN's gap in a compound with moments on an open d shell can be several times too narrow, or missing.", "HSE06 can hold up the moments of an open d shell, and open a false gap in a compound that is really a metal, or make a real gap far too wide.", "r²SCAN can choose the wrong magnetic order for an end member, or give one to a crystal that really has none.", "The cell holds only 2 V atoms, so it is a rough stand-in for a random alloy.", "The distances are means over each shared site's 4 nearest atoms.", "The formation energy is relative to hcp Be, bcc V and trigonal Se."], "caution": "Some of these results are doubtful; see the notes after them.", "values": {"band_gap_eV": 1.81, "mixing_energy_meV_per_atom": 27.3, "interaction_parameter_eV_per_shared_site": 0.876, "formation_energy_eV_per_atom": -0.892, "net_spin_moment_μB_per_atom": 0.1, "mean_sizes_of_spin_moments_in_atomic_spheres_μB": {"V": 2.32}, "density_g_per_cm3": 4.26, "volume_Å3_per_atom": 17.68, "volume_above_vegards_law_percent": 0.5, "mean_nearest_neighbour_distances_Å": {"Be–Se": 2.24, "V–Se": 2.47}}, "structure": {"cell": {"a": 5.211}, "sites": [[{"Be": 0.933, "V": 0.067}, "4a", 0, 0, 0], ["Se", "4c", 0.25, 0.25, 0.25]], "relaxed_in": "r²SCAN", "starting_structure": "one between the relaxed BeSe and VSe, both begun in the structure of BeSe, which is a calculated one from the Materials Project"}, "ground_state": {"method": "r²SCAN", "program": "dft", "energy_above_hull_meV_per_atom": 54}, "notes_on_the_results": {"notes": ["By a learned potential, VSe would distort in this structure and gain 36 meV per atom. Its energy and volume leave that out, while the alloy's cell was free to distort, so the mixing energy may be too low, and the departure from Vegard's law may be the distortion's.", "Among measured and predicted phases the hull is of BeSe (F-43m) and VSe (P6_3/mmc), and lies 27 meV per atom below the end members in this structure, from which the mixing energy is taken.", "The structure is the supercell's average, in BeSe's symmetry, and the atoms lie up to 0.36 Å from its sites. A learned potential took the relaxation's first steps, and DFT finished it."]}, "run_times": {"this_property": ["r²SCAN single point, 2 runs (2 atoms): 3 s (7×7×7 k-mesh, spin-polarised) and 4 s (10×10×10 k-mesh) on 4 vCPUs.", "r²SCAN relaxation (2 atoms, 7×7×7 k-mesh, 4 steps): 5 s on 4 vCPUs (Intel Xeon 6975P-C).", "r²SCAN single point with band energies, 2 runs (2 atoms, 7×7×7 k-mesh): 5 s (bands at 68 k-points) and 8 s (bands at 11 k-points) on 4 vCPUs.", "The learned potential PET-OMat, first guess at the structure, which DFT may not use (2 atoms): 9 s on 4 vCPUs (AMD EPYC).", "r²SCAN single point, 14 runs: from 5 s (2 atoms, 11×11×11 k-mesh, spin-polarised, light settings) to 23 s (8 atoms, 432 k-points, spin-polarised, light settings) on 4 vCPUs (AMD EPYC), summing to 2.4 min.", "r²SCAN single point, 2 runs (spin-polarised): 17 s (8 atoms, 1,024 k-points) and 5.7 min (60 atoms, 96 k-points) on 16 vCPUs (AMD EPYC).", "r²SCAN relaxation, 4 runs (2 atoms, spin-polarised): from 9 s (9×9×9 k-mesh, 2 steps) to 14 s (16×16×16 k-mesh, 3 steps) on 4 vCPUs (AMD EPYC), summing to 48 s.", "r²SCAN relaxation, 5 runs (spin-polarised): from 8 s (4 atoms, 500 k-points, 5 steps) to 11 min (60 atoms, 48 k-points, 7 steps) on 16 vCPUs (AMD EPYC), summing to 12 min.", "r²SCAN single point with band energies, 2 runs (2 atoms, 16×16×16 k-mesh, spin-polarised): 13 s (bands at 14 k-points) and 15 s (bands at 145 k-points) on 4 vCPUs (AMD EPYC).", "r²SCAN single point with band energies, 3 runs (60 atoms, 96 k-points, spin-polarised): from 6.1 min (bands at 32 k-points) to 9.4 min (bands at 92 k-points) on 16 vCPUs (AMD EPYC), summing to 23 min.", "The learned potential PET-OMat, relaxations of the shaken end members, with the choice of their supercell (60 atoms): 2.4 min on 4 vCPUs (AMD EPYC).", "icet and the learned potential PET-OMat, search for a special quasirandom structure, and its relaxation to start DFT from (60 atoms): 43 s on 4 vCPUs (AMD EPYC).", "r²SCAN relaxation, unconverged (60 atoms, 48 k-points, spin-polarised, 6 steps): 14 min on 16 vCPUs (AMD EPYC).", "HSE06 single point (60 atoms, 8 k-points, spin-polarised): 2.9 min on 32 vCPUs (AMD EPYC).", "Together these used 17 vCPU-hours.", "Its runs, timed or not, include those on its pure end members."]}}